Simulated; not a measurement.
{"formula": "Cu2ZnSnS4", "space_group": "I-4", "property": "relaxed structure and ground state", "method": {"name": "HSEsol", "program": "dft", "in_general": "The crystal is relaxed with density functional theory in a plane-wave PAW code, using HSEsol, a hybrid of PBEsol with a quarter of exact exchange at short range, with spin. DFT starts from a learned potential's guess (PET-MAD or PET-OMat) where that lies near the starting structure, and from the starting structure too where the guess goes far. A few collinear magnetic orders are tried wherever a moment survives, and the relaxation keeps the starting symmetry unless such an order lowers it. All this is at 0 K, for perfectly ordered crystals, without zero-point energy, spin–orbit coupling, a Hubbard U or long-range dispersion forces. Here r²SCAN relaxes each crystal first and searches its magnetic orders. HSEsol then relaxes it again on a coarser k-mesh, and its energy is corrected to the usual mesh by the change that r²SCAN shows between the two. In HSE06, where we tested it, that leaves an error of about 2 meV per atom in an insulator, and up to 20 in a metal. Where both functionals give a crystal no moments and a gap of over 0.15 eV, and r²SCAN shows that the coarser mesh displaces its structure, that is corrected in the same way.", "caveats": ["HSEsol keeps HSE06's screening length, which HSE06's authors chose partly by its agreement with 13 solids' measured band gaps, and this crystal may have been among them."]}, "values": {"volume_Å3_per_atom": 19.5, "density_g_per_cm3": 4.68, "formation_energy_eV_per_atom": -0.606, "band_gap_eV": 1.42, "least_direct_gap_eV": 1.42, "magnetic_order": "none"}, "structure": {"cell": {"a": 5.384, "c": 10.763}, "sites": [["Cu", "2a", 0, 0, 0], ["Cu", "2c", 0, 0.5, 0.25], ["Zn", "2b", 0, 0, 0.5], ["Sn", "2d", 0, 0.5, 0.75], ["S", "8g", 0.2441, 0.2609, 0.3783]], "relaxed_in": "HSEsol", "starting_structure": "a measured one from the Crystallography Open Database", "before_relaxation": {"space_group": "I-4", "cell": {"a": 5.434, "c": 10.85}, "sites": [["Cu", "2a", 0, 0, 0], ["Cu", "2c", 0, 0.5, 0.25], ["Zn", "2b", 0, 0, 0.5], ["Sn", "2d", 0, 0.5, 0.75], ["S", "8g", 0.2434, 0.2562, 0.3782]]}}, "measured": ["Measured at 293 K: a = 5.434 Å and c = 10.850 Å (Choubrac et al., Inorganic Chemistry, 2012; COD 4328658). The relaxed volume is 2.6% smaller. In the measured cell, the relaxed fractional coordinates put every atom within 0.03 Å of its measured place."], "notes_on_the_results": {"notes": ["Relaxed Cu₂ZnSnS₄: space group I-4, 8 atoms in the primitive cell, 19.50 Å³ per atom, 4.68 g/cm³", "Neighbours: Cu1 has 4 S at 2.30 Å [CuS₄ tetrahedron]. Cu2 has 4 S at 2.30 Å [CuS₄ tetrahedron]. Zn has 4 S at 2.33 Å [ZnS₄ tetrahedron]. Sn has 4 S at 2.40 Å [SnS₄ tetrahedron]. S has 2 Cu at 2.30 Å, 1 Zn at 2.33 Å and 1 Sn at 2.40 Å. The shortest Cu–Cu distance is 3.81 Å, Cu–Zn 3.81 Å, Cu–Sn 3.81 Å and Zn–Sn 3.81 Å.", "Formation energy: −0.606 eV per atom, from fcc Cu (space group Fm-3m), hcp Zn (space group P6_3/mmc), grey Sn (space group Fd-3m) and orthorhombic S₈ (space group Fddd).", "Magnetism: no moments. No lower state with moments came from a search in r²SCAN, or from a start with high spins in HSEsol.", "r²SCAN had relaxed the crystal to 19.83 Å³ per atom.", "Band gap (HSEsol): 1.42 eV, direct, at Γ. On this structure r²SCAN's gap is 0.65 eV, and direct."]}, "run_times": {"this_calculation": ["r²SCAN single point, 5 runs (8 atoms): from 5 s (4×4×4 k-mesh) to 12 s (245 k-points) on 4 vCPUs, summing to 41 s.", "r²SCAN relaxation (8 atoms, 128 k-points, 4 steps): 16 s on 4 vCPUs (Intel Xeon Platinum 8488C).", "HSEsol single point, 4 runs (8 atoms, 4×4×4 k-mesh): from 52 s (spin-polarised) to 1.7 min on 16 vCPUs, summing to 4.7 min.", "PBEsol+U single point (8 atoms, 16 k-points, spin-polarised): 3 s on 4 vCPUs (AMD EPYC 9R45).", "HSEsol relaxation (8 atoms, 4×4×4 k-mesh, 4 steps): 71 s on 16 vCPUs (AMD EPYC).", "r²SCAN single point with band energies, 2 runs (8 atoms, 128 k-points): 6 s (bands at 3 k-points) and 16 s (bands at 126 k-points) on 4 vCPUs (AMD EPYC).", "HSEsol single point with band energies (8 atoms, 5×5×5 k-mesh, bands at 1 k-point): 42 s on 16 vCPUs (AMD EPYC).", "Together these used 1.8 vCPU-hours."]}}